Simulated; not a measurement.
{"formula": "C10H14ClN3O2", "space_group": "Cc", "property": "band gap", "method": {"name": "HSE06, without phonons or spin–orbit coupling, but for the values that name the coupling", "program": "dft", "known_error": ""}, "notes": ["Coordinates of k are in the reciprocal axes of the conventional cell."], "values": {"band_gap_eV": 3.51, "gap_type": "indirect", "valence_top_at": "zone-boundary point k = (0, 1, 0)", "conduction_bottom_at": "zone-boundary point k = (0.5, 0.5, 0)", "least_direct_gap_eV": 3.55, "least_direct_gap_at": "zone-boundary point k = (0, 1, 0)", "band_gap_with_spin_orbit_eV": 3.51}, "structure": {"cell": {"a": 9.402, "b": 15.494, "c": 7.883, "beta": 107.87}, "sites": [["C", "4a", 0, 0.0009, 0], ["C", "4a", 0.0037, 0.0896, 0.4935], ["C", "4a", 0.0606, 0.4943, 0.2], ["C", "4a", 0.2814, 0.4941, 0.095], ["C", "4a", 0.3407, 0.0819, 0.8049], ["C", "4a", 0.3467, 0.0079, 0.2987], ["C", "4a", 0.3903, 0.4571, 0.5494], ["C", "4a", 0.3949, 0.3652, 0.0371], ["C", "4a", 0.4481, 0.1285, 0.7574], ["C", "4a", 0.4577, 0.0475, 0.2458], ["H", "4a", 0.0835, 0.0397, 0.9661], ["H", "4a", 0.0901, 0.1236, 0.456], ["H", "4a", 0.1517, 0.2582, 0.7285], ["H", "4a", 0.1713, 0.3999, 0.6414], ["H", "4a", 0.1951, 0.259, 0.5463], ["H", "4a", 0.2029, 0.3745, 0.1192], ["H", "4a", 0.215, 0.2196, 0.2611], ["H", "4a", 0.2566, 0.1152, 0.8483], ["H", "4a", 0.267, 0.048, 0.337], ["H", "4a", 0.3692, 0.2298, 0.4094], ["H", "4a", 0.3868, 0.3873, 0.5544], ["H", "4a", 0.3868, 0.2956, 0.0359], ["H", "4a", 0.4493, 0.1986, 0.7601], ["H", "4a", 0.4663, 0.1171, 0.2401], ["O", "4a", 0.1535, 0.2926, 0.6258], ["O", "4a", 0.2651, 0.2126, 0.3889], ["N", "4a", 0.0566, 0.4084, 0.2059], ["N", "4a", 0.173, 0.467, 0.6466], ["N", "4a", 0.2877, 0.4071, 0.086], ["Cl", "4a", 0.0977, 0.2219, 0.975]], "relaxed_in": "r²SCAN+rVV10", "starting_structure": "a measured one from the Crystallography Open Database"}, "ground_state": {"method": "r²SCAN+rVV10", "program": "dft", "energy_above_hull_meV_per_atom": 156, "band_gap_eV": 2.8, "magnetic_order": "none"}, "notes_on_the_results": {"notes": ["Spin–orbit coupling doesn't change the gap in r²SCAN on this structure, and so is taken not to change HSE06's.", "The remaining notes are on the crystal's structure and ground state.", "Its volume ends 7% smaller than in the measured structure from which it began. The calculation leaves out thermal and zero-point expansion."]}, "run_times": {"this_property": ["HSE06 single point with band energies (60 atoms, 3×3×3 k-mesh, bands at 5 k-points): 59 s on 32 vCPUs (Intel Xeon).", "r²SCAN single point, 2 runs (60 atoms): 10 s (3×3×3 k-mesh) and 29 s (80 k-points) on 16 vCPUs.", "r²SCAN single point with band energies, 2 runs (60 atoms, 3×3×3 k-mesh): 15 s (bands at 20 k-points) and 22 s (bands at 48 k-points) on 16 vCPUs (AMD EPYC).", "r²SCAN+SOC single point with band energies (60 atoms, 3×3×3 k-mesh, with a search for the band edges over many further k-points): 77 s on 16 vCPUs (AMD EPYC).", "Together these used 72 vCPU-minutes.", "Of these, the runs added for a study of the band edges with spin–orbit coupling (methods run: r²SCAN, r²SCAN+SOC) used 41 vCPU-minutes.", "A calculation may also rest on runs that weren't added for it."]}}